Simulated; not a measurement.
{"formula": "Mn2RuSe4", "space_group": "C2/m", "property": "magnetic ground state among collinear orders", "method": {"name": "r²SCAN", "program": "dft", "known_error": "On metals of V to Ni other than oxides and halides in our tests, it told rightly whether a magnet has a net moment or is an antiferromagnet in 82 of 96, made strong magnets' net moments 14% too large on average, and gave moments to 13 of 22 that have no magnetic order. Its competing phases and elements may have used any of our builds. Put on one zero, their energies agreed within 0.13 meV per atom in nine of ten, but about one magnetic run in fifty ended in another state."}, "notes": ["The moments are spins alone, and a site's is that within a sphere whose radius is about 0.4 of its atom's shortest bond.", "A label such as Se1 counts that element's sites, in the structure's order.", "The polarisation is averaged over about 0.1 eV.", "Moments that are too large can reverse the polarisation's sign, as they do in iron.", "In our tests r²SCAN made most magnetic metals' net moments too large, a few by over half. A weak moment can be several times too large, and even a large one may not be real.", "Without a U, r²SCAN can turn an insulating sulfide or selenide with moments into a metal, as r²SCAN did GaV₄S₈ in our tests, though most such metals had no gap in HSE06 either."], "caution": "Some of these results are doubtful; see the notes after them.", "structure": {"cell": {"a": 12.55, "b": 3.803, "c": 6.444, "beta": 118.27}, "sites": [["Mn", "4i", 0.2653, 0, 0.2909], ["Ru", "2a", 0, 0, 0], ["Se", "4i", 0.109, 0, 0.4404], ["Se", "4i", 0.3715, 0, 0.0236]], "relaxed_in": "r²SCAN", "starting_structure": "a calculated one from the Alexandria database"}, "values": {"magnetic_order": "ferromagnetic", "kind_of_order_is_decided_in_this_method": true, "net_moment_μB_per_formula_unit": 8.01, "magnetisation_T": 0.69, "site_moments_μB": {"Mn": 4.02, "Ru": -0.15, "Se1": -0.11, "Se2": -0.04}, "spin_polarisation_at_fermi_level_percent": 91, "list_of_orders": [{"order": "parallel spins", "energy_meV_per_magnetic_atom": 0}, {"order": "spins opposed in half of the Mn–Mn pairs at 3.46 Å, half at 4.06 Å, all at 5.19 Å and all at 5.89 Å", "energy_meV_per_magnetic_atom": 57}, {"order": "spins opposed in all of the Mn–Mn pairs at 3.46 Å, none at 4.06 Å, none at 5.19 Å and all at 5.89 Å", "energy_meV_per_magnetic_atom": 63}, {"order": "spins opposed in none of the Mn–Mn pairs at 3.46 Å, all at 4.06 Å, none at 5.19 Å and all at 5.89 Å", "energy_meV_per_magnetic_atom": 64}]}, "ground_state": {"method": "r²SCAN", "program": "dft", "energy_above_hull_meV_per_atom": 135}, "notes_on_the_results": {"notes": ["By their coarse meshes of k-points, the list's energies can be several meV off.", "This is the lowest state found from 12 collinear starts. The list's distances and energies, per Mn, are from rougher runs with fewer k-points, on the structure relaxed from parallel spins. With the two compared states relaxed and with the full k-points, the best other state (spins opposed in all of the pairs at 3.46 Å, none at 4.06 Å, none at 5.19 Å and all at 5.89 Å) lies 49 meV per Mn higher. The list leaves out further states, from +65 up.", "The minority spin has a gap of 0.47 eV, with the Fermi level within 0.05 eV of its lower edge."]}}